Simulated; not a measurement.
{"material": "amorphous Lu₀.₇Y₀.₃O₁.₅ on GaN", "family": "amorphous insulators on GaN and silicon carbide", "design": {"channel": "GaN", "host": "Lu", "guest": "Y", "share": 0.3, "nitrogen": 0}, "what": "one periodic stack of amorphous Lu₀.₇Y₀.₃O₁.₅ and GaN(0001), with two interfaces", "formula": "Ga120Lu28Y12H18N120O69", "method": "Quenched from the melt with the learned potential PET-MAD, and partly relaxed in r²SCAN with the channel's inner planes held. The barriers use this stack's line-up, HSE06 edges for the channel, and dielectric-dependent PBE0 edges for the vibrating glass. The channel is two mirrored halves, whose backs are capped with hydrogen and face each other across a gap.", "check_against_measurements": {"summary": "Barriers for holes were compared with 18 photoemission values from three groups, mostly of simple oxides on GaN. A change of insulator within one group's values was 0.63 eV off, against 1.03 eV for predicting no change, but among the metal oxides alone it was hardly better than predicting no change. Barriers for electrons failed the same check (1.6 eV off, no better than no change), and oxynitrides, the interface's own dipole and the other properties are unchecked.", "properties": {"barrier for holes": {"bar": "missed, with an error in a change of 0.63 eV, where 0.5 was allowed and predicting no change gives 1.03", "least_change_taken_as_resolved": "0.65 eV"}}, "failed": {"barrier for electrons": "an error in a change of 1.63 eV, against a bar of 0.50 and 1.60 for predicting no change"}}, "known_limit": "Against 12 measured cases on GaN and SiC, ten of this method's conduction edges were within about 0.8 eV, as often high as low. MgO's was about 3 eV too low, and that of an oxide of Al and Ti 1.5 eV too high. So a change in the barrier for electrons between insulators was no better than predicting none.", "caveats": ["By our own rule, a cell is partly crystallised if its cations' strongest Bragg peak is over half a perfect crystal's. Glassy ones have 0.15 to 0.4 of it, and some lie between.", "The hybrid's gaps of these glasses can miss those of real films by about 2 eV either way. Silica's is 9.9 eV against a measured 8.9 (Afanas'ev and Stesmans, 2000), and MgO's barriers on GaN are 2.3 eV for holes and 0.1 for electrons, against a measured 1.2 and 2.8 (Supardan and colleagues, 2019)."], "quench_ps": 13.8, "partly_crystallised": false, "strongest_bragg_peak_of_the_cations": 0.405, "barriers_ev": {"electrons": 0.888, "holes": 1.711}, "r2scan_gap_at_one_k_point_ev": 2.317, "largest_force_left_ev_angstrom": 0.102, "structure_from_learned_potential": {"lattice_angstrom": [[9.567, 5.524, 0.0], [-9.567, 5.524, 0.0], [0.0, 0.0, 45.295]], "sites_fractional": [["Ga", 0.0032, 0.5014, 0.6174], ["Ga", 0.1724, 0.8402, 0.6183], ["Ga", 0.0009, 0.0008, 0.6186], ["Ga", 0.1686, 0.3355, 0.6201], ["Ga", 0.3318, 0.6666, 0.6201], ["Ga", 0.3399, 0.1693, 0.6209], ["Ga", 0.5016, 0.5033, 0.6206], ["Ga", 0.6693, 0.833, 0.6186], ["Ga", 0.5084, 0.0046, 0.6188], ["Ga", 0.6663, 0.335, 0.6194], ["Ga", 0.8381, 0.6652, 0.6187], ["Ga", 0.8376, 0.1724, 0.62], ["N", 0.1694, 0.6707, 0.6048], ["N", 0.3406, 0.0057, 0.6051], ["N", 0.1713, 0.1685, 0.6065], ["N", 0.3344, 0.5013, 0.6056], ["N", 0.5009, 0.8321, 0.6057], ["N", 0.5001, 0.3363, 0.6057], ["N", 0.6705, 0.6667, 0.6054], ["N", 0.8344, 0.0029, 0.6055], ["N", 0.6718, 0.1717, 0.6046], ["N", 0.8349, 0.4987, 0.6045], ["N", 0.0029, 0.8356, 0.6046], ["N", 0.0042, 0.3349, 0.6047], ["Ga", 0.1674, 0.6673, 0.5619], ["Ga", 0.3345, 0.0014, 0.5621], ["Ga", 0.1679, 0.1672, 0.5627], ["Ga", 0.3335, 0.5001, 0.5625], ["Ga", 0.4997, 0.8329, 0.5624], ["Ga", 0.4997, 0.3337, 0.5625], ["Ga", 0.6669, 0.6662, 0.5623], ["Ga", 0.8334, 0.0007, 0.5622], ["Ga", 0.6676, 0.1676, 0.5621], ["Ga", 0.8331, 0.4995, 0.5618], ["Ga", 0.0003, 0.8336, 0.5619], ["Ga", 0.0006, 0.333, 0.5619], ["N", 0.0, 0.5, 0.548], ["N", 0.1667, 0.8333, 0.548], ["N", 0.0, 0.0, 0.548], ["N", 0.1667, 0.3333, 0.548], ["N", 0.3333, 0.6667, 0.548], ["N", 0.3333, 0.1667, 0.548], ["N", 0.5, 0.5, 0.548], ["N", 0.6667, 0.8333, 0.548], ["N", 0.5, 0.0, 0.548], ["N", 0.6667, 0.3333, 0.548], ["N", 0.8333, 0.6667, 0.548], ["N", 0.8333, 0.1667, 0.548], ["Ga", 0.0, 0.5, 0.5048], ["Ga", 0.1667, 0.8333, 0.5048], ["Ga", 0.0, 0.0, 0.5048], ["Ga", 0.1667, 0.3333, 0.5048], ["Ga", 0.3333, 0.6667, 0.5048], ["Ga", 0.3333, 0.1667, 0.5048], ["Ga", 0.5, 0.5, 0.5048], ["Ga", 0.6667, 0.8333, 0.5048], ["Ga", 0.5, 0.0, 0.5048], ["Ga", 0.6667, 0.3333, 0.5048], ["Ga", 0.8333, 0.6667, 0.5048], ["Ga", 0.8333, 0.1667, 0.5048], ["N", 0.1667, 0.6667, 0.4906], ["N", 0.3333, 1.0, 0.4906], ["N", 0.1667, 0.1667, 0.4906], ["N", 0.3333, 0.5, 0.4906], ["N", 0.5, 0.8333, 0.4906], ["N", 0.5, 0.3333, 0.4906], ["N", 0.6667, 0.6667, 0.4906], ["N", 0.8333, 1.0, 0.4906], ["N", 0.6667, 0.1667, 0.4906], ["N", 0.8333, 0.5, 0.4906], ["N", 0.0, 0.8333, 0.4906], ["N", 1.0, 0.3333, 0.4906], ["Ga", 0.1667, 0.6667, 0.4474], ["Ga", 0.3333, 1.0, 0.4474], ["Ga", 0.1667, 0.1667, 0.4474], ["Ga", 0.3333, 0.5, 0.4474], ["Ga", 0.5, 0.8333, 0.4474], ["Ga", 0.5, 0.3333, 0.4474], ["Ga", 0.6667, 0.6667, 0.4474], ["Ga", 0.8333, 1.0, 0.4474], ["Ga", 0.6667, 0.1667, 0.4474], ["Ga", 0.8333, 0.5, 0.4474], ["Ga", 0.0, 0.8333, 0.4474], ["Ga", 1.0, 0.3333, 0.4474], ["N", 0.0, 0.5, 0.4333], ["N", 0.1667, 0.8333, 0.4333], ["N", 0.0, 0.0, 0.4333], ["N", 0.1667, 0.3333, 0.4333], ["N", 0.3333, 0.6667, 0.4333], ["N", 0.3333, 0.1667, 0.4333], ["N", 0.5, 0.5, 0.4333], ["N", 0.6667, 0.8333, 0.4333], ["N", 0.5, 0.0, 0.4333], ["N", 0.6667, 0.3333, 0.4333], ["N", 0.8333, 0.6667, 0.4333], ["N", 0.8333, 0.1667, 0.4333], ["Ga", 0.0, 0.5, 0.3901], ["Ga", 0.1667, 0.8333, 0.3901], ["Ga", 0.0, 0.0, 0.3901], ["Ga", 0.1667, 0.3333, 0.3901], ["Ga", 0.3333, 0.6667, 0.3901], ["Ga", 0.3333, 0.1667, 0.3901], ["Ga", 0.5, 0.5, 0.3901], ["Ga", 0.6667, 0.8333, 0.3901], ["Ga", 0.5, 0.0, 0.3901], ["Ga", 0.6667, 0.3333, 0.3901], ["Ga", 0.8333, 0.6667, 0.3901], ["Ga", 0.8333, 0.1667, 0.3901], ["N", 0.1667, 0.6667, 0.376], ["N", 0.3333, 1.0, 0.376], ["N", 0.1667, 0.1667, 0.376], ["N", 0.3333, 0.5, 0.376], ["N", 0.5, 0.8333, 0.376], ["N", 0.5, 0.3333, 0.376], ["N", 0.6667, 0.6667, 0.376], ["N", 0.8333, 1.0, 0.376], ["N", 0.6667, 0.1667, 0.376], ["N", 0.8333, 0.5, 0.376], ["N", 0.0, 0.8333, 0.376], ["N", 1.0, 0.3333, 0.376], ["H", 0.3333, 1.0, 0.3534], ["H", 0.1667, 0.1667, 0.3534], ["H", 0.3333, 0.5, 0.3534], ["H", 0.5, 0.8333, 0.3534], ["H", 0.6667, 0.6667, 0.3534], ["H", 0.6667, 0.1667, 0.3534], ["H", 0.8333, 0.5, 0.3534], ["H", 0.0, 0.8333, 0.3534], ["H", 1.0, 0.3333, 0.3534], ["Ga", 0.9982, 0.4994, 0.9999], ["Ga", 0.1677, 0.835, 0.0009], ["Ga", 0.9992, 0.9997, 0.9996], ["Ga", 0.1644, 0.3312, 0.9999], ["Ga", 0.3311, 0.6643, 0.0015], ["Ga", 0.3338, 0.1715, 0.0034], ["Ga", 0.5002, 0.4995, 0.999], ["Ga", 0.6699, 0.8339, 0.002], ["Ga", 0.5007, 0.003, 0.001], ["Ga", 0.6666, 0.3332, 0.9991], ["Ga", 0.8331, 0.6663, 0.0002], ["Ga", 0.8328, 0.1654, 0.9984], ["N", 0.165, 0.6663, 0.0144], ["N", 0.3335, 0.0011, 0.0149], ["N", 0.1625, 0.1659, 0.0149], ["N", 0.3324, 0.4975, 0.014], ["N", 0.4998, 0.8334, 0.014], ["N", 0.5039, 0.3368, 0.015], ["N", 0.6667, 0.6652, 0.0143], ["N", 0.8341, 0.0019, 0.0146], ["N", 0.668, 0.1675, 0.0138], ["N", 0.8335, 0.5007, 0.014], ["N", 0.9994, 0.8332, 0.0141], ["N", 0.9987, 0.3333, 0.0137], ["Ga", 0.166, 0.6663, 0.0574], ["Ga", 0.3334, 0.9998, 0.0578], ["Ga", 0.1654, 0.1665, 0.0576], ["Ga", 0.3334, 0.499, 0.0571], ["Ga", 0.5, 0.8335, 0.0574], ["Ga", 0.5016, 0.3347, 0.0576], ["Ga", 0.6666, 0.6659, 0.0574], ["Ga", 0.834, 0.0011, 0.0573], ["Ga", 0.6676, 0.1673, 0.057], ["Ga", 0.8333, 0.5, 0.0571], ["Ga", 0.9997, 0.8335, 0.0572], ["Ga", 0.9998, 0.3332, 0.0569], ["N", 0.0, 0.5, 0.0715], ["N", 0.1667, 0.8333, 0.0715], ["N", 0.0, 0.0, 0.0715], ["N", 0.1667, 0.3333, 0.0715], ["N", 0.3333, 0.6667, 0.0715], ["N", 0.3333, 0.1667, 0.0715], ["N", 0.5, 0.5, 0.0715], ["N", 0.6667, 0.8333, 0.0715], ["N", 0.5, 0.0, 0.0715], ["N", 0.6667, 0.3333, 0.0715], ["N", 0.8333, 0.6667, 0.0715], ["N", 0.8333, 0.1667, 0.0715], ["Ga", 0.0, 0.5, 0.1147], ["Ga", 0.1667, 0.8333, 0.1147], ["Ga", 0.0, 0.0, 0.1147], ["Ga", 0.1667, 0.3333, 0.1147], ["Ga", 0.3333, 0.6667, 0.1147], ["Ga", 0.3333, 0.1667, 0.1147], ["Ga", 0.5, 0.5, 0.1147], ["Ga", 0.6667, 0.8333, 0.1147], ["Ga", 0.5, 0.0, 0.1147], ["Ga", 0.6667, 0.3333, 0.1147], ["Ga", 0.8333, 0.6667, 0.1147], ["Ga", 0.8333, 0.1667, 0.1147], ["N", 0.1667, 0.6667, 0.1288], ["N", 0.3333, 1.0, 0.1288], ["N", 0.1667, 0.1667, 0.1288], ["N", 0.3333, 0.5, 0.1288], ["N", 0.5, 0.8333, 0.1288], ["N", 0.5, 0.3333, 0.1288], ["N", 0.6667, 0.6667, 0.1288], ["N", 0.8333, 1.0, 0.1288], ["N", 0.6667, 0.1667, 0.1288], ["N", 0.8333, 0.5, 0.1288], ["N", 0.0, 0.8333, 0.1288], ["N", 1.0, 0.3333, 0.1288], ["Ga", 0.1667, 0.6667, 0.172], ["Ga", 0.3333, 1.0, 0.172], ["Ga", 0.1667, 0.1667, 0.172], ["Ga", 0.3333, 0.5, 0.172], ["Ga", 0.5, 0.8333, 0.172], ["Ga", 0.5, 0.3333, 0.172], ["Ga", 0.6667, 0.6667, 0.172], ["Ga", 0.8333, 1.0, 0.172], ["Ga", 0.6667, 0.1667, 0.172], ["Ga", 0.8333, 0.5, 0.172], ["Ga", 0.0, 0.8333, 0.172], ["Ga", 1.0, 0.3333, 0.172], ["N", 0.0, 0.5, 0.1861], ["N", 0.1667, 0.8333, 0.1861], ["N", 0.0, 0.0, 0.1861], ["N", 0.1667, 0.3333, 0.1861], ["N", 0.3333, 0.6667, 0.1861], ["N", 0.3333, 0.1667, 0.1861], ["N", 0.5, 0.5, 0.1861], ["N", 0.6667, 0.8333, 0.1861], ["N", 0.5, 0.0, 0.1861], ["N", 0.6667, 0.3333, 0.1861], ["N", 0.8333, 0.6667, 0.1861], ["N", 0.8333, 0.1667, 0.1861], ["Ga", 0.0, 0.5, 0.2294], ["Ga", 0.1667, 0.8333, 0.2294], ["Ga", 0.0, 0.0, 0.2294], ["Ga", 0.1667, 0.3333, 0.2294], ["Ga", 0.3333, 0.6667, 0.2294], ["Ga", 0.3333, 0.1667, 0.2294], ["Ga", 0.5, 0.5, 0.2294], ["Ga", 0.6667, 0.8333, 0.2294], ["Ga", 0.5, 0.0, 0.2294], ["Ga", 0.6667, 0.3333, 0.2294], ["Ga", 0.8333, 0.6667, 0.2294], ["Ga", 0.8333, 0.1667, 0.2294], ["N", 0.1667, 0.6667, 0.2435], ["N", 0.3333, 1.0, 0.2435], ["N", 0.1667, 0.1667, 0.2435], ["N", 0.3333, 0.5, 0.2435], ["N", 0.5, 0.8333, 0.2435], ["N", 0.5, 0.3333, 0.2435], ["N", 0.6667, 0.6667, 0.2435], ["N", 0.8333, 1.0, 0.2435], ["N", 0.6667, 0.1667, 0.2435], ["N", 0.8333, 0.5, 0.2435], ["N", 0.0, 0.8333, 0.2435], ["N", 1.0, 0.3333, 0.2435], ["H", 0.3333, 1.0, 0.266], ["H", 0.1667, 0.1667, 0.266], ["H", 0.3333, 0.5, 0.266], ["H", 0.5, 0.8333, 0.266], ["H", 0.6667, 0.6667, 0.266], ["H", 0.6667, 0.1667, 0.266], ["H", 0.8333, 0.5, 0.266], ["H", 0.0, 0.8333, 0.266], ["H", 1.0, 0.3333, 0.266], ["O", 0.1662, 0.1377, 0.9097], ["O", 0.9951, 0.5049, 0.714], ["Lu", 0.3671, 0.9847, 0.6862], ["O", 0.0594, 0.69, 0.7726], ["Y", 0.6095, 0.8994, 0.8049], ["O", 0.5141, 0.7185, 0.7708], ["O", 0.4905, 0.9968, 0.9597], ["O", 0.9811, 0.9376, 0.8361], ["O", 0.8397, 0.9767, 0.8977], ["O", 0.1715, 0.8443, 0.9599], ["O", 0.1258, 0.2415, 0.8463], ["Lu", 0.4122, 0.5031, 0.7494], ["O", 0.6459, 0.8113, 0.8461], ["O", 0.4913, 0.308, 0.9063], ["Lu", 0.9937, 0.1509, 0.9299], ["Y", 0.6594, 0.4895, 0.9298], ["O", 0.16, 0.8117, 0.8394], ["Y", 0.3327, 0.0296, 0.9385], ["O", 0.5301, 0.0151, 0.6588], ["Lu", 0.3114, 0.306, 0.8206], ["O", 0.5787, 0.5933, 0.7211], ["O", 0.4925, 0.4831, 0.8378], ["Lu", 0.0965, 0.8575, 0.7422], ["O", 0.8402, 0.1893, 0.6604], ["O", 0.8052, 0.934, 0.785], ["O", 0.3452, 0.1681, 0.6634], ["Lu", 0.1691, 0.1636, 0.683], ["O", 0.6894, 0.3912, 0.7217], ["O", 0.6513, 0.3258, 0.8376], ["Lu", 0.82, 0.83, 0.9334], ["O", 0.4212, 0.1329, 0.7247], ["Lu", 0.9665, 0.6043, 0.8693], ["Lu", 0.6481, 0.4814, 0.8096], ["Lu", 0.8536, 0.8275, 0.6833], ["O", 0.1436, 0.6501, 0.9007], ["O", 0.6728, 0.1616, 0.8952], ["Y", 0.3673, 0.7851, 0.7449], ["Lu", 0.8136, 0.7929, 0.8651], ["O", 0.3014, 0.4766, 0.9018], ["Lu", 0.1311, 0.4152, 0.8672], ["O", 0.0015, 0.5069, 0.9585], ["Lu", 0.5034, 0.8306, 0.942], ["O", 0.3159, 0.3283, 0.7177], ["O", 0.8348, 0.6387, 0.8392], ["Lu", 0.17, 0.5075, 0.934], ["O", 0.6826, 0.3416, 0.9589], ["O", 0.4774, 0.977, 0.7782], ["O", 0.4869, 0.9673, 0.8428], ["Lu", 0.0372, 0.6828, 0.683], ["O", 0.1593, 0.3286, 0.6615], ["O", 0.5023, 0.4942, 0.9587], ["O", 0.4992, 0.516, 0.6612], ["Y", 0.148, 0.0174, 0.8718], ["Lu", 0.9726, 0.0951, 0.8107], ["Lu", 0.0144, 0.6844, 0.9343], ["O", 0.836, 0.6695, 0.9581], ["O", 0.3311, 0.1845, 0.9638], ["Lu", 0.9907, 0.7756, 0.807], ["O", 0.9787, 0.4486, 0.8451], ["O", 0.7906, 0.6493, 0.7787], ["O", 0.7399, 0.1742, 0.7203], ["Y", 0.6972, 0.0136, 0.6885], ["O", 0.8461, 0.5025, 0.907], ["O", 0.9794, 0.8029, 0.8959], ["Lu", 0.1613, 0.4859, 0.6874], ["O", 0.8413, 0.169, 0.9578], ["Y", 0.5135, 0.1888, 0.8717], ["O", 0.7708, 0.8983, 0.7158], ["Lu", 0.8101, 0.3052, 0.8208], ["O", 0.7571, 0.363, 0.7806], ["O", 0.1096, 0.0351, 0.7213], ["O", 0.313, 0.5856, 0.7225], ["Y", 0.4794, 0.6174, 0.8717], ["Lu", 0.6789, 0.9978, 0.873], ["Y", 0.522, 0.3746, 0.6917], ["O", 0.9987, 0.0008, 0.6596], ["O", 0.4906, 0.8716, 0.7084], ["Lu", 0.8695, 0.5358, 0.7487], ["O", 0.3294, 0.6644, 0.9605], ["Lu", 0.7235, 0.7721, 0.7524], ["O", 0.0102, 0.5042, 0.6584], ["Y", 0.2677, 0.1744, 0.7529], ["O", 0.1767, 0.9742, 0.783], ["O", 0.4526, 0.3637, 0.7803], ["Y", 0.3314, 0.3293, 0.931], ["Y", 0.8148, 0.3443, 0.6865], ["O", 0.3311, 0.1369, 0.8381], ["O", 0.188, 0.8548, 0.6588], ["O", 0.4958, 0.8232, 0.896], ["Lu", 0.4949, 0.6803, 0.6866], ["O", 0.3204, 0.9879, 0.8913], ["O", 0.8641, 0.6686, 0.659], ["Lu", 0.3141, 0.7987, 0.8706], ["O", 0.3166, 0.647, 0.6612], ["O", 0.1566, 0.2349, 0.7854], ["Lu", 0.3336, 0.9755, 0.8122], ["O", 0.0045, 0.3323, 0.9071], ["O", 0.6562, 0.3466, 0.6596], ["Lu", 0.6109, 0.2002, 0.748], ["O", 0.9141, 0.7236, 0.7188], ["O", 0.6704, 0.8301, 0.9611], ["O", 0.9783, 0.99, 0.9593], ["O", 0.6755, 0.8259, 0.6601], ["O", 0.7885, 0.1064, 0.8284], ["O", 0.6723, 0.6672, 0.9009], ["Lu", 0.8089, 0.3032, 0.9288], ["O", 0.158, 0.3298, 0.9583], ["O", 0.219, 0.8135, 0.7161], ["O", 0.3002, 0.6149, 0.851]]}, "structure_after_r2scan": {"lattice_angstrom": [[9.567, 5.524, 0.0], [-9.567, 5.524, 0.0], [0.0, 0.0, 45.295]], "sites_fractional": [["Ga", 0.0033, 0.5016, 0.6173], ["Ga", 0.1711, 0.8389, 0.6181], ["Ga", 0.0005, 0.0018, 0.6181], ["Ga", 0.1683, 0.3356, 0.6196], ["Ga", 0.3341, 0.6676, 0.6206], ["Ga", 0.3392, 0.1686, 0.6207], ["Ga", 0.5016, 0.5032, 0.6213], ["Ga", 0.6695, 0.8331, 0.6183], ["Ga", 0.5073, 0.0045, 0.6184], ["Ga", 0.6662, 0.3354, 0.6198], ["Ga", 0.8371, 0.6668, 0.6189], ["Ga", 0.8364, 0.1714, 0.6198], ["N", 0.1705, 0.6705, 0.605], ["N", 0.339, 0.0048, 0.6051], ["N", 0.1714, 0.169, 0.6062], ["N", 0.3352, 0.5019, 0.6058], ["N", 0.5013, 0.8328, 0.6056], ["N", 0.5001, 0.3365, 0.6059], ["N", 0.6695, 0.6659, 0.6054], ["N", 0.8341, 0.0031, 0.605], ["N", 0.6711, 0.1723, 0.6047], ["N", 0.8349, 0.5001, 0.605], ["N", 0.0023, 0.8359, 0.6046], ["N", 0.0035, 0.3348, 0.6047], ["Ga", 0.1678, 0.6673, 0.5621], ["Ga", 0.3344, 0.0013, 0.5621], ["Ga", 0.168, 0.1674, 0.5626], ["Ga", 0.3339, 0.5004, 0.5627], ["Ga", 0.4997, 0.8328, 0.5624], ["Ga", 0.4999, 0.3339, 0.5627], ["Ga", 0.6667, 0.6659, 0.5623], ["Ga", 0.8332, 0.0007, 0.5621], ["Ga", 0.6676, 0.1679, 0.5621], ["Ga", 0.833, 0.4997, 0.5621], ["Ga", 0.0001, 0.8334, 0.5619], ["Ga", 0.0003, 0.333, 0.5619], ["N", 0.0, 0.5, 0.548], ["N", 0.1667, 0.8333, 0.548], ["N", 0.0, 0.0, 0.548], ["N", 0.1667, 0.3333, 0.548], ["N", 0.3333, 0.6667, 0.548], ["N", 0.3333, 0.1667, 0.548], ["N", 0.5, 0.5, 0.548], ["N", 0.6667, 0.8333, 0.548], ["N", 0.5, 0.0, 0.548], ["N", 0.6667, 0.3333, 0.548], ["N", 0.8333, 0.6667, 0.548], ["N", 0.8333, 0.1667, 0.548], ["Ga", 0.0, 0.5, 0.5048], ["Ga", 0.1667, 0.8333, 0.5048], ["Ga", 0.0, 0.0, 0.5048], ["Ga", 0.1667, 0.3333, 0.5048], ["Ga", 0.3333, 0.6667, 0.5048], ["Ga", 0.3333, 0.1667, 0.5048], ["Ga", 0.5, 0.5, 0.5048], ["Ga", 0.6667, 0.8333, 0.5048], ["Ga", 0.5, 0.0, 0.5048], ["Ga", 0.6667, 0.3333, 0.5048], ["Ga", 0.8333, 0.6667, 0.5048], ["Ga", 0.8333, 0.1667, 0.5048], ["N", 0.1667, 0.6667, 0.4906], ["N", 0.3333, 1.0, 0.4906], ["N", 0.1667, 0.1667, 0.4906], ["N", 0.3333, 0.5, 0.4906], ["N", 0.5, 0.8333, 0.4906], ["N", 0.5, 0.3333, 0.4906], ["N", 0.6667, 0.6667, 0.4906], ["N", 0.8333, 1.0, 0.4906], ["N", 0.6667, 0.1667, 0.4906], ["N", 0.8333, 0.5, 0.4906], ["N", 0.0, 0.8333, 0.4906], ["N", 1.0, 0.3333, 0.4906], ["Ga", 0.1667, 0.6667, 0.4474], ["Ga", 0.3333, 1.0, 0.4474], ["Ga", 0.1667, 0.1667, 0.4474], ["Ga", 0.3333, 0.5, 0.4474], ["Ga", 0.5, 0.8333, 0.4474], ["Ga", 0.5, 0.3333, 0.4474], ["Ga", 0.6667, 0.6667, 0.4474], ["Ga", 0.8333, 1.0, 0.4474], ["Ga", 0.6667, 0.1667, 0.4474], ["Ga", 0.8333, 0.5, 0.4474], ["Ga", 0.0, 0.8333, 0.4474], ["Ga", 1.0, 0.3333, 0.4474], ["N", 0.0, 0.5, 0.4333], ["N", 0.1667, 0.8333, 0.4333], ["N", 0.0, 0.0, 0.4333], ["N", 0.1667, 0.3333, 0.4333], ["N", 0.3333, 0.6667, 0.4333], ["N", 0.3333, 0.1667, 0.4333], ["N", 0.5, 0.5, 0.4333], ["N", 0.6667, 0.8333, 0.4333], ["N", 0.5, 0.0, 0.4333], ["N", 0.6667, 0.3333, 0.4333], ["N", 0.8333, 0.6667, 0.4333], ["N", 0.8333, 0.1667, 0.4333], ["Ga", 0.0, 0.5, 0.3901], ["Ga", 0.1667, 0.8333, 0.3901], ["Ga", 0.0, 0.0, 0.3901], ["Ga", 0.1667, 0.3333, 0.3901], ["Ga", 0.3333, 0.6667, 0.3901], ["Ga", 0.3333, 0.1667, 0.3901], ["Ga", 0.5, 0.5, 0.3901], ["Ga", 0.6667, 0.8333, 0.3901], ["Ga", 0.5, 0.0, 0.3901], ["Ga", 0.6667, 0.3333, 0.3901], ["Ga", 0.8333, 0.6667, 0.3901], ["Ga", 0.8333, 0.1667, 0.3901], ["N", 0.1667, 0.6667, 0.376], ["N", 0.3333, 1.0, 0.376], ["N", 0.1667, 0.1667, 0.376], ["N", 0.3333, 0.5, 0.376], ["N", 0.5, 0.8333, 0.376], ["N", 0.5, 0.3333, 0.376], ["N", 0.6667, 0.6667, 0.376], ["N", 0.8333, 1.0, 0.376], ["N", 0.6667, 0.1667, 0.376], ["N", 0.8333, 0.5, 0.376], ["N", 0.0, 0.8333, 0.376], ["N", 1.0, 0.3333, 0.376], ["H", 0.3333, 1.0, 0.3534], ["H", 0.1667, 0.1667, 0.3534], ["H", 0.3333, 0.5, 0.3534], ["H", 0.5, 0.8333, 0.3534], ["H", 0.6667, 0.6667, 0.3534], ["H", 0.6667, 0.1667, 0.3534], ["H", 0.8333, 0.5, 0.3534], ["H", 0.0, 0.8333, 0.3534], ["H", 1.0, 0.3333, 0.3534], ["Ga", 0.9971, 0.4974, 0.9995], ["Ga", 0.1658, 0.8329, 0.0009], ["Ga", 0.9965, 0.9962, 0.9996], ["Ga", 0.163, 0.329, 0.9997], ["Ga", 0.3296, 0.6624, 0.0012], ["Ga", 0.3327, 0.1699, 0.0036], ["Ga", 0.4995, 0.4978, 0.9989], ["Ga", 0.6666, 0.8325, 0.002], ["Ga", 0.4977, 0.0019, 0.0004], ["Ga", 0.6661, 0.3309, 0.9991], ["Ga", 0.8317, 0.6643, 0.0002], ["Ga", 0.832, 0.1631, 0.9984], ["N", 0.164, 0.6646, 0.0142], ["N", 0.3315, 0.9995, 0.015], ["N", 0.1605, 0.1636, 0.0148], ["N", 0.3316, 0.496, 0.0138], ["N", 0.4973, 0.8325, 0.0139], ["N", 0.5036, 0.3354, 0.015], ["N", 0.6657, 0.6646, 0.0141], ["N", 0.8322, 0.9994, 0.0145], ["N", 0.6668, 0.1649, 0.0136], ["N", 0.8326, 0.499, 0.0139], ["N", 0.9979, 0.8309, 0.0141], ["N", 0.9977, 0.3317, 0.0135], ["Ga", 0.1658, 0.6661, 0.0573], ["Ga", 0.3332, 0.9996, 0.0578], ["Ga", 0.1649, 0.1663, 0.0576], ["Ga", 0.3332, 0.4989, 0.057], ["Ga", 0.4996, 0.8336, 0.0573], ["Ga", 0.5017, 0.3346, 0.0575], ["Ga", 0.6665, 0.6658, 0.0572], ["Ga", 0.8337, 0.0008, 0.0573], ["Ga", 0.6672, 0.1668, 0.0568], ["Ga", 0.8333, 0.4998, 0.057], ["Ga", 0.9995, 0.8332, 0.0572], ["Ga", 0.9996, 0.333, 0.0568], ["N", 0.0, 0.5, 0.0715], ["N", 0.1667, 0.8333, 0.0715], ["N", 0.0, 0.0, 0.0715], ["N", 0.1667, 0.3333, 0.0715], ["N", 0.3333, 0.6667, 0.0715], ["N", 0.3333, 0.1667, 0.0715], ["N", 0.5, 0.5, 0.0715], ["N", 0.6667, 0.8333, 0.0715], ["N", 0.5, 0.0, 0.0715], ["N", 0.6667, 0.3333, 0.0715], ["N", 0.8333, 0.6667, 0.0715], ["N", 0.8333, 0.1667, 0.0715], ["Ga", 0.0, 0.5, 0.1147], ["Ga", 0.1667, 0.8333, 0.1147], ["Ga", 0.0, 0.0, 0.1147], ["Ga", 0.1667, 0.3333, 0.1147], ["Ga", 0.3333, 0.6667, 0.1147], ["Ga", 0.3333, 0.1667, 0.1147], ["Ga", 0.5, 0.5, 0.1147], ["Ga", 0.6667, 0.8333, 0.1147], ["Ga", 0.5, 0.0, 0.1147], ["Ga", 0.6667, 0.3333, 0.1147], ["Ga", 0.8333, 0.6667, 0.1147], ["Ga", 0.8333, 0.1667, 0.1147], ["N", 0.1667, 0.6667, 0.1288], ["N", 0.3333, 1.0, 0.1288], ["N", 0.1667, 0.1667, 0.1288], ["N", 0.3333, 0.5, 0.1288], ["N", 0.5, 0.8333, 0.1288], ["N", 0.5, 0.3333, 0.1288], ["N", 0.6667, 0.6667, 0.1288], ["N", 0.8333, 1.0, 0.1288], ["N", 0.6667, 0.1667, 0.1288], ["N", 0.8333, 0.5, 0.1288], ["N", 0.0, 0.8333, 0.1288], ["N", 1.0, 0.3333, 0.1288], ["Ga", 0.1667, 0.6667, 0.172], ["Ga", 0.3333, 1.0, 0.172], ["Ga", 0.1667, 0.1667, 0.172], ["Ga", 0.3333, 0.5, 0.172], ["Ga", 0.5, 0.8333, 0.172], ["Ga", 0.5, 0.3333, 0.172], ["Ga", 0.6667, 0.6667, 0.172], ["Ga", 0.8333, 1.0, 0.172], ["Ga", 0.6667, 0.1667, 0.172], ["Ga", 0.8333, 0.5, 0.172], ["Ga", 0.0, 0.8333, 0.172], ["Ga", 1.0, 0.3333, 0.172], ["N", 0.0, 0.5, 0.1861], ["N", 0.1667, 0.8333, 0.1861], ["N", 0.0, 0.0, 0.1861], ["N", 0.1667, 0.3333, 0.1861], ["N", 0.3333, 0.6667, 0.1861], ["N", 0.3333, 0.1667, 0.1861], ["N", 0.5, 0.5, 0.1861], ["N", 0.6667, 0.8333, 0.1861], ["N", 0.5, 0.0, 0.1861], ["N", 0.6667, 0.3333, 0.1861], ["N", 0.8333, 0.6667, 0.1861], ["N", 0.8333, 0.1667, 0.1861], ["Ga", 0.0, 0.5, 0.2294], ["Ga", 0.1667, 0.8333, 0.2294], ["Ga", 0.0, 0.0, 0.2294], ["Ga", 0.1667, 0.3333, 0.2294], ["Ga", 0.3333, 0.6667, 0.2294], ["Ga", 0.3333, 0.1667, 0.2294], ["Ga", 0.5, 0.5, 0.2294], ["Ga", 0.6667, 0.8333, 0.2294], ["Ga", 0.5, 0.0, 0.2294], ["Ga", 0.6667, 0.3333, 0.2294], ["Ga", 0.8333, 0.6667, 0.2294], ["Ga", 0.8333, 0.1667, 0.2294], ["N", 0.1667, 0.6667, 0.2435], ["N", 0.3333, 1.0, 0.2435], ["N", 0.1667, 0.1667, 0.2435], ["N", 0.3333, 0.5, 0.2435], ["N", 0.5, 0.8333, 0.2435], ["N", 0.5, 0.3333, 0.2435], ["N", 0.6667, 0.6667, 0.2435], ["N", 0.8333, 1.0, 0.2435], ["N", 0.6667, 0.1667, 0.2435], ["N", 0.8333, 0.5, 0.2435], ["N", 0.0, 0.8333, 0.2435], ["N", 1.0, 0.3333, 0.2435], ["H", 0.3333, 1.0, 0.266], ["H", 0.1667, 0.1667, 0.266], ["H", 0.3333, 0.5, 0.266], ["H", 0.5, 0.8333, 0.266], ["H", 0.6667, 0.6667, 0.266], ["H", 0.6667, 0.1667, 0.266], ["H", 0.8333, 0.5, 0.266], ["H", 0.0, 0.8333, 0.266], ["H", 1.0, 0.3333, 0.266], ["O", 0.1705, 0.1245, 0.9111], ["O", 0.9953, 0.5014, 0.7141], ["Lu", 0.3604, 0.9784, 0.6864], ["O", 0.0616, 0.683, 0.7721], ["Y", 0.609, 0.8878, 0.8044], ["O", 0.5098, 0.708, 0.7711], ["O", 0.4794, 0.9944, 0.9592], ["O", 0.9799, 0.925, 0.8357], ["O", 0.8401, 0.967, 0.8976], ["O", 0.1655, 0.8378, 0.9599], ["O", 0.1255, 0.2246, 0.8467], ["Lu", 0.3994, 0.4916, 0.7511], ["O", 0.6454, 0.7989, 0.8456], ["O", 0.4885, 0.2993, 0.9063], ["Lu", 0.9946, 0.1415, 0.9296], ["Y", 0.6577, 0.4797, 0.9298], ["O", 0.1619, 0.8015, 0.8383], ["Y", 0.3172, 0.0244, 0.9376], ["O", 0.5238, 0.0136, 0.6584], ["Lu", 0.3112, 0.2939, 0.8204], ["O", 0.5662, 0.5697, 0.7231], ["O", 0.4901, 0.4707, 0.8375], ["Lu", 0.0893, 0.8495, 0.7424], ["O", 0.834, 0.1834, 0.6601], ["O", 0.8049, 0.9218, 0.7835], ["O", 0.343, 0.1658, 0.6632], ["Lu", 0.1696, 0.1654, 0.6828], ["O", 0.6901, 0.3837, 0.722], ["O", 0.6498, 0.3113, 0.8378], ["Lu", 0.8065, 0.8194, 0.9341], ["O", 0.4177, 0.1316, 0.7242], ["Lu", 0.9624, 0.5876, 0.8694], ["Lu", 0.6462, 0.4666, 0.81], ["Lu", 0.8607, 0.8374, 0.6843], ["O", 0.1412, 0.6411, 0.9003], ["O", 0.6718, 0.1494, 0.8949], ["Y", 0.3597, 0.7788, 0.7451], ["Lu", 0.813, 0.78, 0.8652], ["O", 0.2985, 0.4669, 0.9013], ["Lu", 0.13, 0.4004, 0.8667], ["O", 0.0004, 0.5019, 0.9581], ["Lu", 0.4953, 0.8305, 0.9413], ["O", 0.3035, 0.3201, 0.7179], ["O", 0.8326, 0.6243, 0.8393], ["Lu", 0.1681, 0.5016, 0.9335], ["O", 0.683, 0.3345, 0.9589], ["O", 0.478, 0.971, 0.7776], ["O", 0.4863, 0.9551, 0.842], ["Lu", 0.0302, 0.6785, 0.6831], ["O", 0.1592, 0.3294, 0.6609], ["O", 0.5033, 0.4903, 0.9586], ["O", 0.5014, 0.5137, 0.6621], ["Y", 0.1467, 0.0087, 0.8716], ["Lu", 0.9717, 0.0813, 0.81], ["Lu", 0.011, 0.6794, 0.9339], ["O", 0.8322, 0.663, 0.9579], ["O", 0.3303, 0.1822, 0.9641], ["Lu", 0.9903, 0.7632, 0.8073], ["O", 0.9771, 0.4339, 0.8447], ["O", 0.7891, 0.6333, 0.7797], ["O", 0.7378, 0.1665, 0.7201], ["Y", 0.6846, 0.0067, 0.6875], ["O", 0.8415, 0.4901, 0.9067], ["O", 0.9807, 0.7926, 0.895], ["Lu", 0.1674, 0.4892, 0.6869], ["O", 0.8424, 0.1618, 0.9577], ["Y", 0.5119, 0.1776, 0.8724], ["O", 0.7287, 0.8608, 0.7142], ["Lu", 0.8076, 0.2896, 0.8209], ["O", 0.7566, 0.3494, 0.7805], ["O", 0.097, 0.0235, 0.72], ["O", 0.3147, 0.5841, 0.7228], ["Y", 0.4775, 0.6071, 0.8714], ["Lu", 0.6783, 0.9856, 0.8726], ["Y", 0.5204, 0.369, 0.693], ["O", 0.998, 0.0076, 0.659], ["O", 0.4794, 0.8737, 0.7085], ["Lu", 0.8695, 0.5247, 0.7493], ["O", 0.3265, 0.6601, 0.9601], ["Lu", 0.7187, 0.7506, 0.7522], ["O", 0.0112, 0.5047, 0.6583], ["Y", 0.2605, 0.1652, 0.7524], ["O", 0.1722, 0.9679, 0.7831], ["O", 0.4486, 0.3474, 0.78], ["Y", 0.3324, 0.3262, 0.9313], ["Y", 0.815, 0.339, 0.6868], ["O", 0.3323, 0.1273, 0.8381], ["O", 0.1821, 0.8486, 0.6586], ["O", 0.494, 0.8123, 0.8951], ["Lu", 0.5065, 0.6787, 0.6887], ["O", 0.3194, 0.9774, 0.8906], ["O", 0.8625, 0.6766, 0.6595], ["Lu", 0.3113, 0.7867, 0.87], ["O", 0.3265, 0.6499, 0.6617], ["O", 0.1547, 0.2314, 0.785], ["Lu", 0.3338, 0.9677, 0.812], ["O", 0.0027, 0.3218, 0.9066], ["O", 0.6578, 0.3463, 0.6602], ["Lu", 0.6067, 0.1899, 0.7479], ["O", 0.9012, 0.7168, 0.7205], ["O", 0.6599, 0.8272, 0.961], ["O", 0.9721, 0.9794, 0.9593], ["O", 0.6772, 0.8261, 0.6593], ["O", 0.7902, 0.0924, 0.828], ["O", 0.6694, 0.6562, 0.9008], ["Lu", 0.8071, 0.2929, 0.9285], ["O", 0.157, 0.3241, 0.9581], ["O", 0.2105, 0.8068, 0.7158], ["O", 0.2968, 0.6013, 0.8505]]}, "definitions": "The barrier for holes is the channel's valence edge less the insulator's, and that for electrons is the insulator's conduction edge less the channel's. By our own rule, the glass's valence edge passes over one filled level for every 20 anions, which in oxides usually puts it 0.2 to 0.7 eV under the highest, and with nitrogen can put it further. Its conduction edge passes over up to as many empty levels that are spread over fewer than ten atoms.", "run_times": ["r²SCAN and HSE06 on the channel's crystal (4 atoms): 11 s on 16 vCPUs (Intel Xeon).", "melt, quench and vibrations of the glass with PET-MAD, 6 runs (100 atoms): 1,653 to 2,223 s each on 4 vCPUs (AMD EPYC).", "r²SCAN relaxation of the glass in the DFT code, 6 runs (100 atoms): 306 to 898 s each on 16 vCPUs (AMD EPYC, Intel Xeon).", "levels of the glass in the DFT code, once with HSE06 and twice with dielectric-dependent PBE0, 6 runs (100 atoms): 467 to 978 s each on 16 vCPUs (AMD EPYC, Intel Xeon).", "melt and quench of the insulator on the channel with PET-MAD, 10 runs (277 atoms): 701 to 1,663 s each on 16 vCPUs (AMD EPYC, Intel Xeon).", "r²SCAN relaxation of the stack in the DFT code, 10 runs (367 atoms): 334 to 920 s each on 16 vCPUs (AMD EPYC, Intel Xeon)."]}